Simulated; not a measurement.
{"material": "GaN with Mg on 8.33% of the cation sites and Ti on 8.33% of the cation sites, as a (0001) film at +2% biaxial strain", "wanted": "its permittivity, stiffness and piezoelectric constants", "series": ["GaN with 4 Mg on cation sites and 4 Ti on cation sites, in a cell of 48 formula units, as a film: the strain changes", "GaN with 4 X on cation sites and 4 Ti on cation sites, in a cell of 48 formula units, as a film at +2% strain: the element X changes", "GaN with 4 Mg on cation sites and 4 X on cation sites, in a cell of 48 formula units, as a film at +2% strain: the element X changes", "GaN with n Mg on cation sites and n Ti on cation sites, in a cell of 48 formula units, as a film at +2% strain: the number n changes"], "method": "Plane-wave PAW DFT in our DFT code, at 0 K, in a neutral periodic cell of 48 formula units, Ga40Mg4Ti4N48, with a smooth cutoff centred at 570 eV (510 in HSE06). Structures were searched with the learned potential PET-MAD, and relaxed on the forces of r²SCAN+rVV10. The cations are in one fixed quasi-random arrangement. The film is a bulk cell with no surfaces, whose plane is held at this strain from the same composition's stress-free wurtzite phase (positive is tensile). Its height is free. Values in r²SCAN, PBEsol and LDA are each relaxed again in that functional, on its own lattice. Gaps are between the last filled and the first empty level on four k-points that include Γ, after a search for lower electronic states, and HSE06's are on the r²SCAN+rVV10 structures. Optical permittivities and Born charges are by perturbation theory, on k-points that our DFT code refines. The ions' harmonic response, the stiffness and the Berry phases are by finite differences on a shifted 2×2×2 k-mesh.", "definitions": "Permittivities are relative and at fixed strain, stiffnesses are at fixed field, and piezoelectric constants are the proper ones. All are those of one domain, with no part from moving walls, hopping defects or a change of phase. Axis 3 is c, from a cation to the anion that it bonds along c, and the tensors are averaged about it. d33f = e33/C33 and e31f = e31 − e33·C13/C33 are a clamped film's, kt² = e33²/(e33² + ε₀·ε33·C33), and the sound speed is the longitudinal one at open circuit. Stiffnesses are the slopes of the stress in the strained state, and C13 is that of σ3. The effective polar frequency is that at which one vibration with all the Born charges' strength would give the ions' part of the permittivity. The shifts are means along axis 3, for a field or a strain along it, and linearity is tested only there. Coordinations are Hoppe's effective ones.", "known_errors": ["Mean errors of r²SCAN+rVV10 against measurements at room temperature, with marks that were set beforehand: undoped wurtzites' stiffness, 5% on 15 values (mark 10%); undoped wurtzites' piezoelectric constants, 17% on 6 values (mark 20%); undoped wurtzites' static permittivity, 8% on 5 values (mark 15%); d33 in wurtzite alloys other than AlScN, 57% on 4 values (mark 30%), which misses; their gain in d33, 37% on 6 changes with doping (mark 50%); wurtzites' optical permittivity, 12% on 11 values (mark 10%) and 37% on 5 changes with doping (mark 50%), which misses.", "For GaN alone, the sizes were off by these amounts: static permittivity +0 to +1% (2 values); stiffness −2 to +5% (5 values); optical permittivity +1% (1 value).", "Most alloys' measured values are films' or resonators', and laboratories differ by up to about half, so that error may not all be the method's. Strained films, GaN's piezoelectric constants and hosts other than AlN, GaN and ZnO weren't checked against measurements.", "Against denser k-meshes, in three alloys, the semilocal permittivities, stiffnesses and e33 moved by 0.2% at most, and the shears' e by under 2%.", "In 8 polar cells VASP, along our DFT code's patterns of shifts, differed on average by 12.6% in the ions' part of ε33, 1.2% in e33 and 0.3% in C33.", "In 12 nitride alloys, the standard deviation between two or three quasi-random arrangements was 0 to 8% in e33, 1 to 12% in d33f and 0 to 5% in ε33."], "phases": {"wurtzite": {"static_permittivity_33": {"r²SCAN+rVV10": 12.38, "r²SCAN": 12.45, "PBEsol": 13.29, "LDA": 12.83}, "static_permittivity_11": {"r²SCAN+rVV10": 10.84, "r²SCAN": 10.94, "PBEsol": 11.54, "LDA": 11.12}, "optical_permittivity_33": {"r²SCAN+rVV10": 5.9, "r²SCAN": 5.88, "PBEsol": 6.48, "LDA": 6.31}, "optical_permittivity_11": {"r²SCAN+rVV10": 5.75, "r²SCAN": 5.74, "PBEsol": 6.28, "LDA": 6.12}, "e33_C_per_m2": {"r²SCAN+rVV10": 1.35, "r²SCAN": 1.27, "PBEsol": 1.33, "LDA": 1.41}, "e31_C_per_m2": {"r²SCAN+rVV10": -0.24, "r²SCAN": -0.2, "PBEsol": -0.24, "LDA": -0.28}, "e15_C_per_m2": {"r²SCAN+rVV10": -0.16, "r²SCAN": -0.13, "PBEsol": -0.15, "LDA": -0.18}, "d33f_pm_per_V": {"r²SCAN+rVV10": 4.51, "r²SCAN": 4.25, "PBEsol": 4.71, "LDA": 4.71}, "e31f_C_per_m2": {"r²SCAN+rVV10": -0.68, "r²SCAN": -0.6, "PBEsol": -0.67, "LDA": -0.75}, "thickness_coupling_kt2_percent": {"r²SCAN+rVV10": 5.3, "r²SCAN": 4.7, "PBEsol": 5.0, "LDA": 5.5}, "C33_GPa": {"r²SCAN+rVV10": 299, "r²SCAN": 298, "PBEsol": 282, "LDA": 300}, "C11_GPa": {"r²SCAN+rVV10": 302, "r²SCAN": 299, "PBEsol": 284, "LDA": 303}, "C12_GPa": {"r²SCAN+rVV10": 110, "r²SCAN": 105, "PBEsol": 103, "LDA": 112}, "C13_GPa": {"r²SCAN+rVV10": 97, "r²SCAN": 94, "PBEsol": 92, "LDA": 100}, "C44_GPa": {"r²SCAN+rVV10": 92, "r²SCAN": 92, "PBEsol": 86, "LDA": 90}, "sound_speed_along_c_km_per_s": {"r²SCAN+rVV10": 7.58, "r²SCAN": 7.57, "PBEsol": 7.37, "LDA": 7.52}, "gap_eV": {"r²SCAN+rVV10": 2.11, "r²SCAN": 2.12, "PBEsol": 1.8, "LDA": 1.79, "HSE06": 3.01}, "lattice_constants_A": {"r²SCAN+rVV10": [3.268, 5.109], "r²SCAN": [3.275, 5.122], "PBEsol": [3.273, 5.118], "LDA": [3.243, 5.071]}, "what_explains_them_in_r²SCAN+rVV10": {"c_over_a": 1.563, "mean_u": 0.3847, "least_and_most_buckling_of_a_column_A": [0.52, 0.63], "volume_per_cation_site_A3": 23.63, "density_g_per_cm3": 5.491, "by_element": {"Ga": {"coordination": 4.0, "bond_A": 1.963, "bader_charge_e": 1.65, "born_charge_11_33_e": [2.7, 2.82], "shift_against_N_pm_per_MV_per_cm": 0.29, "shift_against_N_pm_per_percent_of_strain": 0.99}, "Mg": {"coordination": 4.0, "bond_A": 2.072, "bader_charge_e": 1.7, "born_charge_11_33_e": [1.87, 2.16], "shift_against_N_pm_per_MV_per_cm": 0.29, "shift_against_N_pm_per_percent_of_strain": 1.39}, "Ti": {"coordination": 3.9, "bond_A": 1.943, "bader_charge_e": 2.05, "born_charge_11_33_e": [3.47, 3.99], "shift_against_N_pm_per_MV_per_cm": 0.32, "shift_against_N_pm_per_percent_of_strain": 1.83}, "N": {"coordination": 3.9, "bond_A": 1.969, "bader_charge_e": -1.69, "born_charge_11_33_e": [-2.7, -2.87]}}, "mean_stress_in_the_plane_GPa": 7.5, "effective_polar_frequency_11_33_per_cm": [518, 488], "ions'_part_of_the_permittivity_33": {"linear": 6.49, "between fields of ±1 MV/cm": 6.49}, "with_the_ions_clamped": {"e33_C_per_m2": -0.8, "C33_GPa": 400}, "ions'_part_of_e33_C_per_m2": {"linear": 2.15, "between strains of ±0.5%": 2.15}}}}, "changes": {"from": "GaN with Mg on 8.33% of the cation sites and Ti on 8.33% of the cation sites, as a (0001) film at 0% biaxial strain", "the wurtzite phase's static permittivity along c": {"r²SCAN+rVV10": 0.51, "r²SCAN": 0.48, "PBEsol": 0.59, "LDA": 0.59, "methods_agree_on_the_sign": "yes"}, "the wurtzite phase's e33, in C/m²": {"r²SCAN+rVV10": 0.36, "r²SCAN": 0.35, "PBEsol": 0.36, "LDA": 0.36, "methods_agree_on_the_sign": "yes"}, "the wurtzite phase's d33 with its plane clamped, in pm/V": {"r²SCAN+rVV10": 1.6, "r²SCAN": 1.54, "PBEsol": 1.69, "LDA": 1.65, "methods_agree_on_the_sign": "yes"}, "the wurtzite phase's thickness coupling kt², in %": {"r²SCAN+rVV10": 2.6, "r²SCAN": 2.4, "PBEsol": 2.5, "LDA": 2.6, "methods_agree_on_the_sign": "yes"}, "the wurtzite phase's C33, in GPa": {"r²SCAN+rVV10": -42, "r²SCAN": -40, "PBEsol": -39, "LDA": -43, "methods_agree_on_the_sign": "yes"}}, "r²SCAN+rVV10_structure_of_the_wurtzite_phase": {"cell_A": [[9.805, 0.0, 0.0], [0.0, 11.321, 0.0], [0.0, 0.0, 10.217]], "fractional_positions": {"Ga": "0.9994 0.9985 0.9990; 0.1674 0.2480 0.9983; 0.0023 0.1647 0.2512; 0.1646 0.4115 0.2513; 0.0003 0.9988 0.5023; 0.1675 0.2464 0.5030; 0.9992 0.1666 0.7508; 0.1652 0.4139 0.7484; 0.0021 0.5003 0.9966; 0.1664 0.7513 0.9972; 0.0000 0.6676 0.2532; 0.1649 0.9204 0.2528; 0.9992 0.5009 0.5038; 0.1598 0.7556 0.5040; 0.0004 0.6684 0.7499; 0.1667 0.9182 0.7512; 0.3338 0.9984 0.9989; 0.5011 0.2518 0.9985; 0.3332 0.1673 0.2514; 0.4991 0.4106 0.2526; 0.4990 0.2447 0.5045; 0.3353 0.1619 0.7510; 0.3336 0.4991 0.9999; 0.4978 0.7512 0.9941; 0.5032 0.9242 0.2533; 0.5044 0.7561 0.5027; 0.4982 0.9167 0.7513; 0.8319 0.2497 0.9966; 0.6647 0.1633 0.2518; 0.6673 0.9986 0.5037; 0.8334 0.2457 0.5022; 0.6652 0.1669 0.7517; 0.8334 0.4176 0.7506; 0.6637 0.4995 0.9939; 0.8360 0.7517 0.9968; 0.8321 0.9222 0.2526; 0.6691 0.5000 0.5037; 0.8363 0.7528 0.5024; 0.6691 0.6686 0.7489; 0.8354 0.9171 0.7520", "Mg": "0.3327 0.0004 0.4994; 0.5003 0.4144 0.7462; 0.3324 0.6685 0.7491; 0.6670 0.0004 0.9950", "Ti": "0.3316 0.6679 0.2432; 0.3308 0.4988 0.4958; 0.8348 0.4148 0.2466; 0.6685 0.6680 0.2468", "N": "0.9991 0.0010 0.1911; 0.1654 0.2497 0.1903; 0.9999 0.1663 0.4416; 0.1628 0.4163 0.4421; 0.9995 0.0025 0.6925; 0.1659 0.2483 0.6935; 0.9992 0.1671 0.9428; 0.1674 0.4162 0.9420; 0.9998 0.4993 0.1928; 0.1653 0.7496 0.1941; 0.9983 0.6644 0.4419; 0.1575 0.9136 0.4388; 0.9999 0.4996 0.6931; 0.1581 0.7546 0.6911; 0.0011 0.6650 0.9436; 0.1656 0.9166 0.9449; 0.3329 0.0001 0.1932; 0.5010 0.2492 0.1923; 0.3324 0.1760 0.4384; 0.5028 0.4175 0.4444; 0.3317 0.9980 0.6991; 0.4995 0.2407 0.6908; 0.3337 0.1669 0.9443; 0.4977 0.4191 0.9501; 0.3316 0.4992 0.2009; 0.5015 0.7494 0.1956; 0.3325 0.6684 0.4341; 0.5084 0.9141 0.4401; 0.3227 0.4961 0.6741; 0.5090 0.7519 0.6890; 0.3318 0.6645 0.9556; 0.4925 0.9117 0.9418; 0.6683 0.0011 0.1962; 0.8341 0.2518 0.1938; 0.6678 0.1665 0.4425; 0.8347 0.4153 0.4347; 0.6691 0.9998 0.6952; 0.8340 0.2520 0.6916; 0.6670 0.1764 0.9406; 0.8343 0.4188 0.9450; 0.6675 0.4999 0.1950; 0.8334 0.7499 0.1936; 0.6699 0.6655 0.4334; 0.8343 0.9165 0.4433; 0.6761 0.5048 0.6898; 0.8348 0.7504 0.6916; 0.6675 0.6669 0.9451; 0.8421 0.9118 0.9404"}}, "run_times": ["one phase's search with PET-MAD, and its r²SCAN+rVV10 relaxations in our DFT code, 2 runs (96 atoms): 119 to 224 s each on 8 vCPUs (AMD EPYC).", "one phase's r²SCAN+rVV10 relaxations in our DFT code as a clamped film, with starts and steps from PET-MAD (96 atoms): 110 s on 8 vCPUs (AMD EPYC).", "r²SCAN+rVV10 relaxations and responses to fields and strains, for 1 phase, in our DFT code (96 atoms): 119 s on one H100.", "the phases relaxed again in r²SCAN, in our DFT code, with steps from PET-MAD (96 atoms): 69 s on 8 vCPUs (AMD EPYC).", "r²SCAN relaxations and responses to fields and strains, for 1 phase, in our DFT code (96 atoms): 78 s on one H100.", "the phases relaxed again in PBEsol, in our DFT code, with steps from PET-MAD (96 atoms): 67 s on 8 vCPUs (AMD EPYC).", "PBEsol relaxations and responses to fields and strains, for 1 phase, in our DFT code (96 atoms): 65 s on one H100.", "the phases relaxed again in LDA, in our DFT code, with steps from PET-MAD (96 atoms): 69 s on 8 vCPUs (AMD EPYC).", "LDA relaxations and responses to fields and strains, for 1 phase, in our DFT code (96 atoms): 58 s on one H100.", "HSE06 single points in our DFT code, with a search for lower electronic states (96 atoms): 13 s on one H100."]}